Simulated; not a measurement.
{"material": "amorphous Si₆₉N₁₆H₁₅ at 2.211 g/cm³", "nominal_atomic_percent": {"H": 15.0, "N": 16.0, "Si": 69.0}, "how_its_cells_were_made": "Learned potentials (NEPs) cooled 6 melts of about 110 atoms (starting temperature 2600 to 3100 K) at 6.2 to 22 K/ps, at the stated density. Of several coolings of each, the amorphous one of lowest energy was annealed by the learned potential PET-MAD. The amorphous ones were 6 from NEP89. VASP, in r²SCAN+rVV10 without spin, then relaxed each glass's atoms at 0 K. Springs hindered gas molecules from forming while it was hot, and where there is Si they also hinder any O from bonding to C or H. The density is an input. So fast a quench leaves far more dangling bonds than a real film has, and the composition may really crystallise or unmix.", "cell": "Number 5 of 6. One cell's values scatter about the glass's.", "atoms_in_the_cell": {"H": 16, "N": 18, "Si": 76}, "structure": {"method": "A learned potential's quench, last relaxed in r²SCAN+rVV10 by our DFT code.", "cubic_cell_side_angstrom": 12.175, "positions_angstrom": {"H": [[9.16, 6.94, 2.06], [1.74, 3.63, 5.4], [2.41, 4.68, 3.3], [4.44, 1.62, 4.92], [2.19, 1.97, 6.89], [5.34, 4.3, 3.69], [6.59, 12.07, 5.51], [9.59, 0.28, 6.4], [0.6, 12.11, 6.03], [9.21, 7.75, 11.9], [7.84, 9.0, 1.21], [3.03, 4.01, 0.15], [11.35, 10.6, 6.76], [9.04, 0.21, 3.69], [10.22, 10.42, 4.39], [3.67, 11.02, 5.09]], "N": [[6.88, 1.16, 2.52], [11.11, 6.17, 0.6], [6.02, 10.59, 2.23], [5.88, 7.79, 2.53], [5.97, 7.32, 12.02], [5.57, 8.64, 5.16], [4.82, 2.85, 1.58], [1.0, 7.65, 11.38], [3.57, 7.03, 3.89], [7.92, 9.18, 3.87], [4.26, 0.48, 3.15], [3.66, 8.01, 0.46], [1.46, 9.53, 1.21], [5.52, 4.58, 11.56], [8.11, 5.46, 0.19], [6.44, 11.39, 4.77], [4.29, 5.64, 1.71], [1.57, 6.62, 1.77]], "Si": [[12.15, 12.16, 2.67], [1.65, 0.08, 11.36], [5.16, 3.42, 10.26], [9.28, 0.05, 0.54], [0.4, 10.48, 0.13], [1.12, 12.12, 9.12], [10.95, 12.08, 9.21], [1.54, 6.17, 6.58], [4.96, 4.26, 6.63], [8.37, 3.75, 0.56], [7.33, 11.52, 11.58], [0.44, 9.03, 10.4], [9.78, 9.94, 8.87], [4.97, 7.13, 1.23], [11.54, 6.11, 5.63], [9.39, 6.6, 0.64], [12.04, 7.48, 7.48], [5.08, 1.99, 6.2], [12.09, 6.27, 11.31], [6.7, 5.91, 11.38], [0.3, 9.62, 6.69], [7.5, 10.31, 9.57], [11.02, 3.2, 7.01], [3.64, 1.54, 1.87], [4.39, 8.56, 6.45], [5.31, 9.16, 9.42], [4.95, 7.1, 8.26], [8.65, 1.09, 2.55], [6.04, 5.14, 4.7], [6.93, 9.73, 5.2], [4.39, 4.27, 0.7], [5.46, 10.7, 0.57], [6.42, 2.23, 1.19], [4.94, 8.72, 11.63], [0.83, 4.07, 10.67], [11.31, 7.58, 3.84], [4.56, 0.48, 7.94], [4.0, 10.35, 7.91], [8.84, 9.02, 6.79], [1.54, 10.42, 2.73], [10.0, 1.18, 7.53], [6.51, 3.93, 8.34], [6.6, 0.34, 9.19], [1.73, 10.0, 8.49], [0.42, 2.97, 5.17], [2.87, 3.68, 9.5], [2.6, 7.68, 5.2], [8.9, 6.78, 7.86], [3.0, 11.76, 3.97], [9.57, 9.08, 4.48], [0.49, 2.06, 11.89], [9.63, 5.0, 6.34], [9.33, 3.05, 10.51], [11.16, 4.11, 9.19], [9.47, 3.33, 2.72], [0.87, 9.03, 4.49], [5.31, 7.3, 4.07], [10.56, 1.2, 11.17], [1.95, 7.97, 0.67], [12.07, 6.1, 2.11], [10.69, 10.63, 1.53], [10.86, 6.46, 9.22], [5.91, 12.02, 3.22], [6.99, 9.13, 2.42], [5.67, 1.3, 11.25], [1.08, 2.02, 1.96], [3.3, 5.35, 7.91], [3.85, 0.15, 12.14], [2.9, 5.95, 2.71], [8.11, 2.05, 8.59], [11.88, 3.78, 3.02], [0.91, 0.65, 4.75], [6.98, 6.09, 9.01], [7.41, 2.32, 6.18], [8.17, 4.11, 4.73], [2.51, 1.65, 8.31]]}}, "density": {"method": "It's an input.", "g_per_cm3": 2.21}, "pressure": {"method": "The static pressure at that density, in r²SCAN+rVV10 by our DFT code.", "known_error": "It was within 1.5 GPa of VASP's in 19 films. It depends on the quench, and isn't a prediction of a deposited film's stress.", "gpa": -2.0}, "thermal_conductivity": {"method": "Calculated by the harmonic theory of Allen and Feldman, in r²SCAN+rVV10 without spin, by our plane-wave PAW DFT code. That relaxed the cell's atoms again at its volume, to 0.003 eV/Å, and found its force constants by perturbation theory, at 500 eV and the k-point (¼, ¼, ¼). They were interpolated to 4×4×4 wavevectors. The long-ranged forces of the Born charges are left out in this cell, where the filled and empty levels at that k-point, which may be a defect's, lie within 0.5 eV, and the levels there are smeared by 0.05 eV. A mode's diffusivity sums its couplings to the others by the heat flux, and we gave that sum's delta function a Gaussian's standard deviation of 1.2 meV, which is four spacings of the lower half of the modes. The modes have Bose–Einstein statistics, and the structure is frozen at every temperature. Anharmonicity, the long free paths of sound waves, any electrons' heat and a film's interfaces are left out.", "known_error": "It failed its check, and can read far too low. For 17 films of silicon nitride, silicon and carbon at room temperature, it gave a median 0.7 of the measured value, and 0.4 to 1.0 for eight in ten. It told them apart no better than one constant does. Hydrogenated silicon came out at a third of the measured value, and a bulk diamond-like carbon at under a tenth. Three carbon films read 0.8 to 1.5 at room temperature, and 0.4 to 0.9 at 100 K.", "cautions": ["Some of these results are doubtful; see the notes after them."], "at_300_k_w_per_m_k": 0.641, "along_x_y_and_z_at_300_k_w_per_m_k": [0.677, 0.63, 0.617], "by_temperature_w_per_m_k": {"100 K": 0.368, "150 K": 0.492, "200 K": 0.566, "250 K": 0.612, "300 K": 0.641, "400 K": 0.676, "500 K": 0.694, "600 K": 0.704}, "notes_on_the_results": {"cautions": ["In this cell, halving or doubling the Gaussian changes the value at 100 K by 12%."]}}, "run_times": ["r²SCAN+rVV10 relaxation, perturbation theory and Allen–Feldman sums in our DFT code (110 atoms): 1,608 s on 16 vCPUs (AMD EPYC)."]}